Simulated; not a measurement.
{"formula": "Pd5CdP", "space_group": "P4/mmm", "property": "surface energy and work function", "of": {"face": "(1 0 1)", "terminations": ["Pd, with Pd at 0.68 Å and Pd at 1.03 Å beneath it as cut", "Pd, with Pd at 0.35 Å and CdP at 1.03 Å beneath it as cut"]}, "method": {"name": "r²SCAN on a slab", "program": "dft", "known_error": "In our r²SCAN tests, work functions were 0.2 eV too low on average and up to 0.7 (37 faces of 16 crystals), and five elements' mean surface energies within 21% of measurement; compounds' are untested."}, "notes": ["The surface stress is rough: in our test on one face of a metal, it went from 0.8 to 1.9 N/m with the mesh and the thickness.", "The cut breaks 28.5 Pd–Pd (2.78 to 2.88 Å), 12.7 Pd–Cd (2.78 to 2.88 Å) and 6.3 Pd–P (2.41 Å) bonds per nm², for the two new faces together.", "The slab's two sides differ, so its energy and stress are their means, and any pair of numbers is in the order of the terminations.", "The slab is bare and stoichiometric. A learned potential (PET-OMat) chose its cut and starting positions, from which r²SCAN relaxed it, with its middle held. A reconstruction may have been missed, and no other thickness was tried."], "structure": {"cell": {"a": 3.936, "c": 6.996}, "sites": [["Pd", "1a", 0, 0, 0], ["Pd", "4i", 0, 0.5, 0.3006], ["Cd", "1c", 0.5, 0.5, 0], ["P", "1b", 0, 0, 0.5]], "relaxed_in": "r²SCAN", "starting_structure": "a calculated one from the Materials Project", "slab": {"atoms": 28, "thickness_A": 13.7, "surface_cell": {"a": 3.94, "b": 8.03, "gamma": 90.0}}}, "values": {"mean_surface_energy_J_per_m2": 1.46, "work_function_eV": [4.47, 4.5], "mean_tensile_surface_stress_averaged_over_directions_N_per_m": 1.5, "outer_atoms_move_out_from_slab_middle_A": [{"Pd": -0.16}, {"Pd": -0.14}]}, "ground_state": {"method": "r²SCAN", "program": "dft", "energy_above_hull_meV_per_atom": 0, "magnetic_order": "none"}, "notes_on_the_results": {"notes": ["Another cut of this face gives 1.45 J/m²."]}, "run_times": {"this_property": ["The learned potential PET-OMat, first guess at the structure, which DFT may not use (7 atoms): 9 s on 4 vCPUs (AMD EPYC).", "The learned potential PET-OMat, screening and relaxations of candidate slabs, 3 runs (at most 112 atoms): from 34 s (1 face) to 2.9 min (13 faces) on 16 vCPUs, summing to 4.2 min.", "r²SCAN relaxation in a fixed cell, 5 runs (cell with vacuum): from 28 s (28 atoms, 49 k-points, 4 steps) to 91 s (56 atoms, 25 k-points, 5 steps) on 16 vCPUs (AMD EPYC), summing to 4.5 min.", "r²SCAN single point, 8 runs: from 18 s (14 atoms, 10×10×10 k-mesh) to 94 s (56 atoms, 56 k-points, cell with vacuum) on 16 vCPUs, summing to 6.3 min.", "r²SCAN single point, 2 runs (7 atoms): 22 s (1,904 k-points) and 31 s (1,862 k-points) on 4 vCPUs (AMD EPYC).", "Together these used 4.1 vCPU-hours.", "These runs were for 5 cuts of its faces together."]}}